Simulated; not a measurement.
{"formula": "Fe2B2O5", "space_group": "P-1", "property": "relaxed structure and ground state", "method": {"name": "B3LYP", "program": "dft", "in_general": "The crystal is relaxed with density functional theory in a plane-wave PAW code, using B3LYP, a hybrid functional that was fitted to molecules, with a fifth of exact exchange, with spin. DFT starts from a learned potential's guess (PET-MAD or PET-OMat) where that lies near the starting structure, and from the starting structure too where the guess goes far. A few collinear magnetic orders are tried wherever a moment survives, and the relaxation keeps the starting symmetry unless such an order lowers it. All this is at 0 K, for perfectly ordered crystals, without zero-point energy, spin–orbit coupling, a Hubbard U or long-range dispersion forces. Here r²SCAN relaxes each crystal first and searches its magnetic orders. B3LYP then relaxes it again on a coarser k-mesh, and its energy is corrected to the usual mesh by the change that r²SCAN shows between the two. In HSE06, where we tested it, that leaves an error of about 2 meV per atom in an insulator, and up to 20 in a metal. Where both functionals give a crystal no moments and a gap of over 0.15 eV, and r²SCAN shows that the coarser mesh displaces its structure, that is corrected in the same way."}, "values": {"volume_Å3_per_atom": 10.43, "density_g_per_cm3": 3.77, "formation_energy_eV_per_atom": -2.222, "band_gap_eV": 3.59, "least_direct_gap_eV": 3.59, "magnetic_order": "antiferromagnetic", "net_spin_moment_μB_per_formula_unit": 0.0, "largest_atomic_spin_moment_μB": 3.41}, "structure": {"cell": {"a": 3.349, "b": 6.132, "c": 9.431, "alpha": 103.89, "beta": 91.76, "gamma": 91.52}, "sites": [["Fe", "2i", 0.2375, 0.3637, 0.1013], ["Fe", "2i", 0.2677, 0.7878, 0.6339], ["B", "2i", 0.3004, 0.3174, 0.6447], ["B", "2i", 0.3448, 0.8758, 0.167], ["O", "2i", 0.2272, 0.0866, 0.1754], ["O", "2i", 0.239, 0.2671, 0.4983], ["O", "2i", 0.2564, 0.5242, 0.7346], ["O", "2i", 0.2649, 0.6894, 0.0573], ["O", "2i", 0.4235, 0.1395, 0.7062]], "relaxed_in": "B3LYP", "starting_structure": "a calculated one from the Materials Project", "before_relaxation": {"space_group": "P-1", "cell": {"a": 3.212, "b": 6.18, "c": 9.302, "alpha": 104.31, "beta": 90.26, "gamma": 91.57}, "sites": [["Fe", "2i", 0.241, 0.363, 0.1009], ["Fe", "2i", 0.2489, 0.7955, 0.6412], ["B", "2i", 0.3022, 0.3229, 0.6447], ["B", "2i", 0.3427, 0.8731, 0.1682], ["O", "2i", 0.2337, 0.0867, 0.178], ["O", "2i", 0.2376, 0.2768, 0.4969], ["O", "2i", 0.2536, 0.527, 0.7396], ["O", "2i", 0.2562, 0.6892, 0.0566], ["O", "2i", 0.4327, 0.1441, 0.703]]}}, "notes_on_the_results": {"notes": ["Relaxed Fe₂B₂O₅: space group P-1, 18 atoms in the primitive cell, 10.43 Å³ per atom, 3.77 g/cm³", "Neighbours: Fe1 and Fe2 have 6 O at 1.99 to 2.48 Å. B1 and B2 have 3 O at 1.35 to 1.43 Å. O1 has 1 B at 1.35 Å and 3 Fe (1 at 1.99, 1 at 2.40 and 1 at 2.48 Å). O2 has 1 B at 1.35 Å and 2 Fe at 2.05 and 2.09 Å. O3 and O4 have 1 B at 1.36 Å and 3 Fe at 2.06 to 2.30 Å. O5 has 2 B at 1.42 and 1.43 Å (135° apart) and 1 Fe at 2.14 Å. The shortest Fe–B distance is 2.70 Å and Fe–Fe 3.23 Å.", "Formation energy: −2.222 eV per atom, from ferromagnetic bcc Fe (space group Im-3m), α-rhombohedral B (space group R-3m) and O₂ molecules.", "Magnetism: antiferromagnetic, with no net moment. Spins are parallel out to 3.35 Å, and opposed in all of the Fe2–Fe2 pairs at 4.14 Å and in all at 4.18 Å. The spins form alternating (011) layers, 4.5 Å apart. The moments within atomic spheres, whose radii are about 0.4 of each atom's shortest bond and so grow with it, are Fe1 ±3.39, Fe2 ±3.41, O1 ±0.07, O2 ±0.06, O3 ±0.07, O4 ±0.07 μB. r²SCAN searched the magnetic orders from 35 collinear starts, and its best with opposed spins was then relaxed in B3LYP, as were parallel spins. In B3LYP it lies 4.4 meV per Fe below them. In r²SCAN itself, the best order with opposed spins lies 6.7 meV per Fe below parallel spins.", "r²SCAN had relaxed the crystal to 9.99 Å³ per atom.", "Band gap (B3LYP): 3.59 eV, direct. That is in the zone of the magnetic cell, which is twice as large as the crystal's primitive cell and folds its bands. On this structure r²SCAN's gap is 0.87 eV, and direct."]}, "run_times": {"this_calculation": ["The learned potential PET-OMat, first guess at the structure, which DFT may not use (18 atoms): 10 s on 4 vCPUs (AMD EPYC).", "r²SCAN single point, 24 runs (spin-polarised): from 9 s (36 atoms, 40 k-points, light settings) to 34 s (36 atoms, 120 k-points) on 16 vCPUs, summing to 6.2 min.", "r²SCAN single point, 20 runs: from 5 s (18 atoms, 80 k-points, light settings) to 2.0 min (36 atoms, 120 k-points, spin-polarised) on 4 vCPUs, summing to 15 min.", "r²SCAN single point, 4 runs (36 atoms, spin-polarised, light settings): from 3 s (45 k-points) to 4 s (40 k-points) on one H100 GPU, summing to 13 s.", "r²SCAN relaxation (18 atoms, 108 k-points, spin-polarised, 10 steps): 51 s on 16 vCPUs (AMD EPYC).", "B3LYP single point (36 atoms, 32 k-points, spin-polarised): 2.0 min on 32 vCPUs (AMD EPYC).", "B3LYP single point, 2 runs (spin-polarised): 56 s (36 atoms, 20 k-points) and 2.1 min (18 atoms, 64 k-points) on 16 vCPUs.", "PBEsol+U single point, 4 runs (spin-polarised): from 5 s (18 atoms, 20 k-points) to 39 s (36 atoms, 12 k-points) on 4 vCPUs, summing to 63 s.", "PBEsol+U search for the lowest filling of the orbitals, 2 runs (spin-polarised, light settings): 65 s (18 atoms, 20 k-points) and 83 s (36 atoms, 12 k-points) on 4 vCPUs.", "B3LYP single point (36 atoms, 32 k-points, spin-polarised): 17 min on 32 vCPUs (AMD EPYC).", "B3LYP single point (18 atoms, 64 k-points, spin-polarised): 5.5 min on 16 vCPUs (AMD EPYC).", "B3LYP relaxation (36 atoms, 32 k-points, spin-polarised, 8 steps): 4.5 min on 32 vCPUs (AMD EPYC).", "B3LYP relaxation (18 atoms, 64 k-points, spin-polarised, 7 steps): 4.4 min on 16 vCPUs (AMD EPYC).", "r²SCAN single point with band energies, 2 runs (36 atoms, 120 k-points, spin-polarised): 46 s (bands at 38 k-points) and 71 s (bands at 194 k-points) on 16 vCPUs (AMD EPYC).", "B3LYP single point with band energies (36 atoms, 20 k-points, bands at 1 k-point, spin-polarised): 77 s on 16 vCPUs (AMD EPYC).", "Together these used 20 vCPU-hours and 13 s of an H100."]}}